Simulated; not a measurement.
{"title": "On δ-ZnCl₂(100), one Zn atom takes 2 I in exchange for the surface's halide", "sort": "ligand exchange", "process": "A model of a step in thermal atomic layer etching. Materials and reagents are varied systematically, so this pair needn't be a known or workable etch.", "surface": "δ-ZnCl₂(100). The reacting atom is one of the top Zn atoms, chosen for its low coordination. It starts with 4 Cl as neighbours, of which no Cl is terminal.", "notation": "Each energy is that of its equation's right side less the left, so it's negative where energy is released. What isn't in square brackets is a gas.", "series": [{"series": "On chlorides, heavier halides and chlorinated surfaces, a metal atom takes 2 I in exchange for the surface's halide", "what_changes": "the surface", "here": "δ-ZnCl₂(100)"}, {"series": "On δ-ZnCl₂(100), one Zn atom takes 2 of an anionic ligand in exchange for the surface's halide", "what_changes": "the ligand", "here": "I"}, {"series": "On δ-ZnCl₂(100), one Zn atom takes one I after another", "what_changes": "their number", "here": 2}, {"series": "On chlorides, heavier halides and chlorinated surfaces, a metal atom takes as many I as its valence", "what_changes": "the surface", "here": "δ-ZnCl₂(100)"}], "method": {"slab": "The slab was cut from the crystal, at r²SCAN+rVV10's lattice, as a stoichiometric and nonpolar one whose ending the learned potential PET-MAD chose. Both its sides were relaxed in r²SCAN+rVV10 before its lowest atoms were held. For this record DFT relaxed all but the 25 held atoms of the slab's 72 (Zn₂₄Cl₄₈), in a periodic cell of 14.26 by 14.26 Å at 64° (1.82 nm²) that is 30 Å high.", "dft": "Plane-wave PAW DFT in our DFT code, with a cutoff of 570 eV (around which the plane waves fade out), the Γ point alone, Gaussian smearing of 0.02 eV and a dipole correction. Each gas is one molecule in a box, at the same cutoff. Structures were converged on r²SCAN+rVV10's own forces, to 0.03 eV/Å unless a doubt says otherwise, by our optimiser, in which a learned potential only chooses the next point. Each energy is then a single point with a search for lower electronic states, magnetic ones included. The values in HSE06-D3(BJ), rev-vdW-DF2, RPBE and ωB97M-V are such single points on r²SCAN+rVV10's structures, and not those methods' own minima or saddles. RPBE has no dispersion term, so can put a state that dispersion binds, as it does a large adsorbed molecule, far too high.", "search": "Each changed surface was searched with the potential PET-MAD-S 1.6, learned from r²SCAN without spin, with D3(BJ) added, in 144 to 960 relaxations from random starts, short hot dynamics, ligands placed anew and hops of anions. Only forms in which every ligand is whole and bonded to the reacting atom, and no other metal atom has moved by over 1.6 Å, were counted. Those counts include a deeper search, from new starts and with more moves of anions, for the surface with 2 I on its Zn atom and 2 Cl fewer and the surface without its Zn atom and 2 Cl. The vacancy was also searched without the limit on moves. Molecules' shapes and spins were searched with the learned potential OrbMol-v2. DFT relaxed the lowest one or few of each, and its own lowest is given. A lower form may exist.", "crystal": "The bulk crystal is ZnCl₂ in the space group Pna2_1, relaxed in r²SCAN+rVV10, with a 4×3×4 mesh of k-points."}, "known_errors": ["This sort missed our check against the temperatures at which chlorosilanes and TiCl₄ begin to etch fluoride powders, which tests only an order. Over 17 cases, the energy of an atom's whole removal from one flat face in r²SCAN+rVV10 put 28 of 38 like pairs (74%) in the measured order, where the mark was 75% and chance gives 50%. Those cases rest on seven slabs, and no other ligand or sort of surface was tested.", "A search with twice the effort and another seed led DFT to a form of one of the changed surfaces over 0.1 eV lower in 11 of 46 repeated cases (by up to 1.33 eV). Those repeats were made without any deeper search. On halides, slabs with 1.5 to 2.1 times the atoms changed 12 cases' energies by 0.076 eV on average (2.1% of their mean size), and by at most 0.22. VASP, on the same structures and where it found the same total moments, changed 26 cases' energies by 0.035 eV on average (1.3% of their mean size), and by at most 0.18. A finer k-mesh changed 24 cases' energies by 0.007 eV on average (0.2% of their mean size), and by at most 0.08.", "With two or more ligands on the atom, one search alone can miss a far lower form. ", "Molecules and crystals passed our check of the changes between like cases, against measured or tabulated enthalpies, which include the vibrations that these energies lack. r²SCAN+rVV10's mean errors, with their shares of the enthalpies' mean size, were 0.17 eV (5%) for 19 sublimations of halides, 0.10 eV (9%) for 13 gaseous dimers and adducts, 0.31 eV (33%) for 9 gas reactions that each exchange two to four F for Cl (half of it from InF₃ alone) and 0.33 eV (35%) for 4 reactions that form gaseous acetylacetonates. In the first two groups its values mostly lie above the enthalpies. On r²SCAN+rVV10's structures the four shares were 4, 8, 50 and 52% in HSE06-D3(BJ); 11, 10, 39 and 46% in rev-vdW-DF2; 43, 42, 41 and 53% in RPBE; 4, 5, 35 and 24% in ωB97M-V.", "Energies are electronic ones, extrapolated to no smearing, with no zero-point, thermal or entropy terms and no spin–orbit coupling. They hold for this slab and coverage, and the slab's size wasn't varied for this case.", "These are differences between minima. No barrier was calculated, nor any decomposition of the ligands, and each gas is the one written molecule, though some would condense or form larger ones."], "values": [{"quantity": "energy to take up the last ligand from its acid", "definition": "[the surface with 1 I on its Zn atom and 1 Cl fewer] + HI → [the surface with 2 I on its Zn atom and 2 Cl fewer] + HCl", "eV": {"r²SCAN+rVV10": -0.17, "HSE06-D3(BJ)": -0.3, "rev-vdW-DF2": -0.17, "RPBE": -0.07, "ωB97M-V": -0.19}, "agreement": "The 4 methods with dispersion agree on the sign, and span 0.13 eV, or 76% of r²SCAN+rVV10's value. RPBE, without dispersion, has the same sign as r²SCAN+rVV10."}, {"quantity": "energy for the atom to leave with its ligands", "definition": "[the surface with 2 I on its Zn atom and 2 Cl fewer] → [the surface without its Zn atom and 2 Cl] + ZnI₂", "eV": {"r²SCAN+rVV10": 2.49, "HSE06-D3(BJ)": 2.68, "rev-vdW-DF2": 2.15, "RPBE": 0.9, "ωB97M-V": 2.44}, "agreement": "The 4 methods with dispersion agree on the sign, and span 0.53 eV, or 21% of r²SCAN+rVV10's value. RPBE, without dispersion, has the same sign as r²SCAN+rVV10."}, {"quantity": "energy for the atom to leave as its plain halide", "definition": "[the starting surface] → [the surface without its Zn atom and 2 Cl] + ZnCl₂", "eV": {"r²SCAN+rVV10": 2.59, "HSE06-D3(BJ)": 2.62, "rev-vdW-DF2": 2.22, "RPBE": 1.17, "ωB97M-V": 2.52}, "agreement": "The 4 methods with dispersion agree on the sign, and span 0.40 eV, or 15% of r²SCAN+rVV10's value. RPBE, without dispersion, has the same sign as r²SCAN+rVV10."}, {"quantity": "energy of the whole removal from this site", "definition": "[the starting surface] + 2 HI → [the surface without its Zn atom and 2 Cl] + ZnI₂ + 2 HCl", "eV": {"r²SCAN+rVV10": 2.06, "HSE06-D3(BJ)": 2.02, "rev-vdW-DF2": 1.73, "RPBE": 0.65, "ωB97M-V": 2.0}, "agreement": "The 4 methods with dispersion agree on the sign, and span 0.33 eV, or 16% of r²SCAN+rVV10's value. RPBE, without dispersion, has the same sign as r²SCAN+rVV10."}, {"quantity": "energy of the vacancy's healing", "definition": "[the surface without its Zn atom and 2 Cl] → [the surface without its Zn atom and 2 Cl, with its other metal atoms free to change sites]", "eV": {"r²SCAN+rVV10": -0.78, "HSE06-D3(BJ)": -0.8, "rev-vdW-DF2": -0.72, "RPBE": -0.49, "ωB97M-V": -0.75}, "agreement": "The 4 methods with dispersion agree on the sign, and span 0.08 eV, or 10% of r²SCAN+rVV10's value. RPBE, without dispersion, has the same sign as r²SCAN+rVV10."}, {"quantity": "energy of the whole removal from the bulk crystal", "definition": "[one Zn atom's share of the bulk crystal] + 2 HI → ZnI₂ + 2 HCl", "eV": {"r²SCAN+rVV10": 1.09, "HSE06-D3(BJ)": 1.02, "rev-vdW-DF2": 0.81, "RPBE": -0.08, "ωB97M-V": 1.04}, "agreement": "The 4 methods with dispersion agree on the sign, and span 0.28 eV, or 26% of r²SCAN+rVV10's value. RPBE, without dispersion, has the opposite sign to r²SCAN+rVV10."}], "notes": ["The energies of leaving and removal are to the vacancy at the atom's own site. Adding the energy of healing gives them once its neighbours have moved."], "states": {"about": "All of these are r²SCAN+rVV10's, unless a key names another method. An atom's number is its place in the cell, and a bonded neighbour is any atom within about 1.3 times the sum of the covalent radii. A slab's gap and edges are those of the whole thin slab at its k-points, surface states and underside included, so they aren't the material's own. Where a molecule has no bound empty level, its LUMO is a state of its box. The dipole is the whole cell's, and is positive where its positive end is on top. Numbers differ from state to state. Positions are those of the reacting atom, its ligands and their bonded neighbours, or of the atoms around a vacancy, with the vacuum along +z.", "each": [{"state": "the starting surface", "formula": "Zn₂₄Cl₄₈", "bonded_neighbours_Å": {"Zn21": "Cl45 2.27, Cl48 2.27, Cl63 2.29, Cl62 2.31"}, "bonds_that_tie_it_to_the_surface_Å": {"Zn21": [2.27, 2.27, 2.29, 2.31]}, "bader_charges_e": {"Zn21": 1.19}, "gap_eV": {"r²SCAN+rVV10": 3.82, "HSE06-D3(BJ)": 4.74}, "band_edges_from_the_vacuum_eV": {"r²SCAN+rVV10": {"highest_filled": -7.2, "lowest_empty": -3.38}, "HSE06-D3(BJ)": {"highest_filled": -7.83, "lowest_empty": -3.09}}, "dipole_e_Å": 0.49, "positions_Å": "Zn21 11.65 11.70 14.50; Cl45 13.78 12.43 14.23; Cl48 10.77 11.55 12.42; Cl62 10.35 13.33 15.52; Cl63 11.75 9.76 15.71"}, {"state": "the surface with 1 I on its Zn atom and 1 Cl fewer", "formula": "Zn₂₄ICl₄₇", "other_starts_relaxed_by_dft_lie_higher_by_eV": [0.18, 0.42], "bonded_neighbours_Å": {"Zn21": "Cl45 2.27, Cl48 2.28, Cl62 2.31, I72 2.59"}, "bonds_that_tie_it_to_the_surface_Å": {"Zn21": [2.27, 2.28, 2.31]}, "ligands'_bonds_to_metal_atoms_Å": ["I: I72–Zn11 2.59, I72–Zn21 2.59"], "rise_from_its_starting_place_Å": 0.08, "bader_charges_e": {"Zn21": 1.09, "I72": -0.37}, "gap_eV": {"r²SCAN+rVV10": 3.84, "HSE06-D3(BJ)": 4.76}, "dipole_e_Å": 0.56}, {"state": "the surface with 2 I on its Zn atom and 2 Cl fewer", "formula": "Zn₂₄I₂Cl₄₆", "other_starts_relaxed_by_dft_lie_higher_by_eV": [0.1, 0.31], "bonded_neighbours_Å": {"Zn21": "Cl45 2.28, Cl48 2.29, I71 2.60, I72 2.61"}, "bonds_that_tie_it_to_the_surface_Å": {"Zn21": [2.28, 2.29]}, "ligands'_bonds_to_metal_atoms_Å": ["I: I71–Zn11 2.58, I71–Zn21 2.60", "I: I72–Zn19 2.60, I72–Zn21 2.61"], "rise_from_its_starting_place_Å": 0.18, "bader_charges_e": {"Zn21": 1.0, "I71": -0.38, "I72": -0.39, "sum over the ligands": -0.76}, "gap_eV": {"r²SCAN+rVV10": 3.85, "HSE06-D3(BJ)": 4.77}, "band_edges_from_the_vacuum_eV": {"r²SCAN+rVV10": {"highest_filled": -7.08, "lowest_empty": -3.22}, "HSE06-D3(BJ)": {"highest_filled": -7.71, "lowest_empty": -2.94}}, "dipole_e_Å": 0.61, "positions_Å": "Zn11 12.54 7.89 14.50; Zn19 8.94 14.73 14.19; Zn21 11.65 11.76 14.69; Cl45 13.79 12.44 14.25; Cl48 10.77 11.68 12.57; I71 11.71 9.65 16.20; I72 10.22 13.46 16.06"}, {"state": "HI", "formula": "HI", "bonded_neighbours_Å": {"H1": "I2 1.61"}, "bader_charges_e": {"H1": -0.06, "I2": 0.06}}, {"state": "HCl", "formula": "HCl", "bonded_neighbours_Å": {"H1": "Cl2 1.28"}, "bader_charges_e": {"H1": 0.29, "Cl2": -0.29}}, {"state": "the surface without its Zn atom and 2 Cl", "formula": "Zn₂₃Cl₄₆", "other_starts_relaxed_by_dft_lie_higher_by_eV": [0.04, 0.05, 0.1, 0.15, 0.31], "bonded_neighbours_Å": {"Cl47": "Zn15 2.44, Zn20 2.44, Zn19 2.46", "Cl44": "Zn15 2.26, Zn16 2.30", "Zn15": "Cl40 2.25, Cl41 2.26, Cl44 2.26, Cl47 2.44", "Zn19": "Cl57 2.24, Cl51 2.25, Cl55 2.25, Cl47 2.46", "Zn16": "Cl39 2.25, Cl60 2.26, Cl44 2.30, Cl59 2.32", "Zn11": "Cl38 2.26, Cl45 2.29, Cl58 2.29, Cl35 2.30", "Cl60": "Zn16 2.26, Zn9 2.28", "Zn9": "Cl33 2.26, Cl60 2.28, Cl42 2.30, Cl56 2.31"}, "gap_eV": {"r²SCAN+rVV10": 3.77, "HSE06-D3(BJ)": 4.7}, "dipole_e_Å": 0.41, "positions_Å": "Zn9 18.07 11.44 13.93; Zn11 4.97 19.63 13.51; Zn15 12.40 14.30 13.36; Zn16 15.79 14.43 14.36; Zn19 8.75 14.84 13.84; Cl44 13.97 13.02 14.37; Cl47 10.38 13.01 13.81; Cl60 17.35 13.09 15.32"}, {"state": "ZnI₂", "formula": "ZnI₂", "bonded_neighbours_Å": {"Zn1": "I3 2.38, I2 2.38"}, "bader_charges_e": {"Zn1": 0.74, "I2": -0.37, "I3": -0.37}, "homo_lumo_gap_eV": {"r²SCAN+rVV10": 4.66, "HSE06-D3(BJ)": 5.29}, "positions_Å": "Zn1 8.01 8.50 8.00; I2 9.23 10.54 8.07; I3 6.78 6.46 7.93"}, {"state": "ZnCl₂", "formula": "ZnCl₂", "bonded_neighbours_Å": {"Zn1": "Cl3 2.05, Cl2 2.05"}, "bader_charges_e": {"Zn1": 1.09, "Cl3": -0.55}}, {"state": "the surface without its Zn atom and 2 Cl, with its other metal atoms free to change sites", "formula": "Zn₂₃Cl₄₆", "other_starts_relaxed_by_dft_lie_higher_by_eV": [0.44, 0.49], "bonded_neighbours_Å": {"Zn15": "Cl60 2.26, Cl59 2.27, Cl39 2.27, Cl40 2.28", "Cl60": "Zn20 2.25, Zn15 2.26", "Cl59": "Zn15 2.27, Zn19 2.27", "Zn20": "Cl60 2.25, Cl47 2.27, Cl49 2.27, Cl46 2.28", "Zn11": "Cl43 2.25, Cl45 2.27, Cl52 2.28, Cl56 2.31", "Cl45": "Zn10 2.27, Zn11 2.27", "Zn14": "Cl48 2.27, Cl38 2.28, Cl61 2.30, Cl58 2.31", "Zn10": "Cl51 2.25, Cl32 2.26, Cl45 2.27, Cl33 2.27"}, "gap_eV": {"r²SCAN+rVV10": 3.81, "HSE06-D3(BJ)": 4.74}, "dipole_e_Å": 0.57}]}, "run_times": ["r²SCAN+rVV10 relaxation in our DFT code, with the learned potential PET-MAD choosing the steps, 17 runs (69 to 72 atoms): 26 to 90 s each on 16 vCPUs (AMD EPYC, Intel Xeon).", "r²SCAN+rVV10 single point in our DFT code, with a search for lower electronic states, 17 runs (69 to 72 atoms): 45 to 173 s each on 16 vCPUs (AMD EPYC, AMD EPYC 9755, Intel Xeon, Intel Xeon 6975P-C).", "search for low forms with the learned potential PET-MAD and D3(BJ), 7 runs (69 to 72 atoms): 689 to 3,080 s each on 16 vCPUs (AMD EPYC, Intel Xeon).", "search for low forms with the learned potential PET-MAD and D3(BJ) (72 atoms): 1,075 s on 32 vCPUs (AMD EPYC).", "rev-vdW-DF2 single point in our DFT code, with a search for lower electronic states, 5 runs (69 to 72 atoms): 39 to 77 s each on 16 vCPUs (AMD EPYC, Intel Xeon).", "RPBE single point in our DFT code, with a search for lower electronic states, 5 runs (69 to 72 atoms): 20 to 59 s each on 16 vCPUs (AMD EPYC, Intel Xeon).", "HSE06-D3(BJ) single point in our DFT code, with a search for lower electronic states (72 atoms): 16 s on one H100.", "ωB97M-V single point in our DFT code, with a search for lower electronic states, 2 runs (69 to 72 atoms): 34 to 36 s each on one H200.", "HSE06-D3(BJ) single point in our DFT code, with a search for lower electronic states, 3 runs (69 to 72 atoms): 200 to 264 s each on 16 vCPUs (AMD EPYC).", "ωB97M-V single point in our DFT code, with a search for lower electronic states, 3 runs (69 to 72 atoms): 724 to 1,694 s each on 16 vCPUs (AMD EPYC, AMD EPYC 9755, Intel Xeon).", "search for a molecule's low forms with the learned potential OrbMol-v2, 4 runs (2 to 3 atoms): 9 to 17 s each on 8 vCPUs (AMD EPYC, Intel Xeon).", "r²SCAN+rVV10 relaxation of a molecule in our DFT code, with the learned potential OrbMol-v2 choosing the steps, 4 runs (2 to 3 atoms): 12 to 59 s each on 16 vCPUs (AMD EPYC, Intel Xeon).", "r²SCAN+rVV10 single point of a molecule in our DFT code, with a search for lower electronic states, 4 runs (2 to 3 atoms): 37 to 56 s each on 8 vCPUs (AMD EPYC).", "rev-vdW-DF2 single point of a molecule in our DFT code, with a search for lower electronic states, 4 runs (2 to 3 atoms): 21 to 46 s each on 8 vCPUs (AMD EPYC).", "RPBE single point of a molecule in our DFT code, with a search for lower electronic states, 4 runs (2 to 3 atoms): 9 to 20 s each on 8 vCPUs (AMD EPYC).", "HSE06-D3(BJ) single point of a molecule in our DFT code, with a search for lower electronic states, 3 runs (2 to 3 atoms): 17 to 24 s each on 8 vCPUs (AMD EPYC).", "ωB97M-V single point of a molecule in our DFT code, with a search for lower electronic states, 3 runs (2 to 3 atoms): 60 to 90 s each on 8 vCPUs (AMD EPYC).", "HSE06-D3(BJ) single point of a molecule in our DFT code, with a search for lower electronic states (3 atoms): 8 s on one H200.", "ωB97M-V single point of a molecule in our DFT code, with a search for lower electronic states (3 atoms): 14 s on one H200.", "HSE06-D3(BJ) single point in our DFT code, with a search for lower electronic states (69 atoms): 14 s on one H200.", "r²SCAN+rVV10 single point of the bulk crystal in our DFT code, with a search for lower electronic states (12 atoms): 8 s on 16 vCPUs (AMD EPYC).", "rev-vdW-DF2 single point of the bulk crystal in our DFT code, with a search for lower electronic states (12 atoms): 7 s on 16 vCPUs (AMD EPYC).", "RPBE single point of the bulk crystal in our DFT code, with a search for lower electronic states (12 atoms): 6 s on 16 vCPUs (AMD EPYC).", "HSE06-D3(BJ) single point of the bulk crystal in our DFT code, with a search for lower electronic states (12 atoms): 15 s on one H200.", "ωB97M-V single point of the bulk crystal in our DFT code, with a search for lower electronic states (12 atoms): 20 s on one H200."]}